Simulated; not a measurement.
{"formula": "NaBBr3", "space_group": "P2_1/c", "property": "effective masses", "method": {"name": "r²SCAN+rVV10 without spin–orbit coupling or phonons, as the bare bands' conductivity masses, averaged over each edge's carriers at 300 K", "program": "The DFT code and BoltzTraP2 26.3.1", "known_error": "We have no test on bands as narrow as its holes', whose masses depend strongly on the functional, and whose real carriers often hop as small polarons, while in our tests the electrons' masses of 12 semiconductors were 8% off HSE06's."}, "notes": ["A carrier's mass is the harmonic mean over directions.", "The distance to the next band is the least at one k-point, among the states within 0.1 eV of the edge.", "Coordinates of k are in the reciprocal axes of the conventional cell.", "The remaining notes are on the crystal's structure and ground state.", "The gap of a halide in r²SCAN+rVV10 is typically 25 to 35% too narrow, by our tests."], "structure": {"cell": {"a": 6.71, "b": 7.334, "c": 11.816, "beta": 123.68}, "sites": [["Na", "4e", 0.2142, 0.1084, 0.2578], ["B", "4e", 0.0976, 0.5848, 0.0479], ["Br", "4e", 0.082, 0.2022, 0.9315], ["Br", "4e", 0.2631, 0.6925, 0.9591], ["Br", "4e", 0.36, 0.0049, 0.7395]], "relaxed_in": "r²SCAN+rVV10", "starting_structure": "a calculated one from the Alexandria database"}, "values": {"electron_mass_mₑ": 0.97, "electron_masses_by_direction_mₑ": {"along b": 0.65, "at 17° from the normal to the ab plane": 0.84, "at 17° from a": 2.8}, "electron_density_of_states_mass_mₑ": 1.1, "effective_density_of_conduction_states_at_300_K_per_cm3": 3e+19, "conduction_bottom_at": "zone-boundary point k = (0.5, 0, 0)", "distance_to_the_next_conduction_band_eV": 0.2, "hole_mass_mₑ": 3.5, "hole_masses_by_direction_mₑ": {"along b": 2.6, "at 21° from the normal to the bc plane": 3.1, "along [10−1]": 6.5}, "hole_density_of_states_mass_mₑ": 6.5, "effective_density_of_valence_states_at_300_K_per_cm3": 4.2e+20, "valence_top_at": "near k = (0, 0.41, 0)", "distance_to_the_next_valence_band_eV": 0.0}, "ground_state": {"method": "r²SCAN+rVV10", "program": "dft", "energy_above_hull_meV_per_atom": 44, "magnetic_order": "none"}, "run_times": {"this_property": ["r²SCAN+rVV10 single point with band energies, 5 runs (20 atoms, 24 k-points): from 11 s (bands at 39 k-points) to 34 s (bands at 320 k-points) on 16 vCPUs (Intel Xeon), summing to 1.8 min.", "r²SCAN+rVV10 single point with band energies (20 atoms, 24 k-points, bands at 1 k-point): 11 s on 4 vCPUs (Intel Xeon).", "BoltzTraP2, band interpolation and Boltzmann transport (20 atoms, 8 bands, 534 irreducible k-points): 7 s on 4 vCPUs (AMD EPYC).", "Together these used 30 vCPU-minutes."]}}